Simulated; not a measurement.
{"formula": "TaWAl2", "space_group": "Pm", "property": "plasma frequency and Fermi velocity", "method": {"name": "r²SCAN", "program": "The DFT code and BoltzTraP2 26.3.1", "known_error": "In our tests on 28 metals, its plasma frequencies missed the measured ones by 13% in the median and were mostly too high, most of all in the magnets Fe and FeSn, at 1.7 and 2.6 times the measured."}, "notes": ["BoltzTraP2 interpolated the bands from 910 irreducible k-points. The sums over the Fermi surface are at 300 K, without spin–orbit coupling. The plasma frequency is Drude's, unscreened. All electrons are taken to have one mean free path λ, which isn't calculated. Correlations that make electrons heavier are left out."], "values": {"plasma_frequency_eV": 4.73, "rms_fermi_velocity_1e5_m_per_s": 6.18, "resistivity_times_mean_free_path_1e-16_ohm_m2": 14.2, "lowest_plasma_frequency_eV": 4.39, "highest_plasma_frequency_eV": 5.25, "resistivity_times_mean_free_path_along_best_axis_1e-16_ohm_m2": 11.9, "resistivity_times_mean_free_path_along_worst_axis_1e-16_ohm_m2": 16.4}, "structure": {"cell": {"a": 2.784, "b": 4.506, "c": 5.089, "beta": 97.1}, "sites": [["Ta", "1a", 0, 0, 0], ["W", "1b", 0.1784, 0.5, 0.7211], ["Al", "1a", 0.5575, 0, 0.5035], ["Al", "1b", 0.5969, 0.5, 0.2255]], "relaxed_in": "r²SCAN", "starting_structure": "a calculated one from the Alexandria database"}, "ground_state": {"method": "r²SCAN", "program": "dft", "energy_above_hull_meV_per_atom": 100, "magnetic_order": "none"}, "notes_on_the_results": {"notes": ["The plasma frequency is 5.25 eV at 3° from the normal to the ab plane, 4.50 along b and 4.39 at 3° from a, with a root mean square of 4.73. On their own k-mesh, these sums have 0.35 states per eV and atom at the Fermi level.", "The resistivity times λ is 11.9 × 10⁻¹⁶ Ω m² normal to the ab plane, 15.0 along b and 16.4 along a, with a harmonic mean of 14.2."]}, "run_times": {"this_property": ["r²SCAN single point with band energies, 2 runs (4 atoms, 720 k-points): 14 s (bands at 340 k-points) and 20 s (bands at 320 k-points) on 4 vCPUs (AMD EPYC).", "r²SCAN single point with band energies (4 atoms, 720 k-points, bands at 910 k-points): 8 s on 16 vCPUs (AMD EPYC).", "BoltzTraP2, band interpolation and Boltzmann transport, 2 runs (4 atoms, 3 bands): 7 s (340 irreducible k-points) and 11 s (910 irreducible k-points) on 4 vCPUs (AMD EPYC).", "Together these used 5.6 vCPU-minutes."]}}